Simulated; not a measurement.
{"formula": "K2OsO2Cl4", "space_group": "I4/mmm", "property": "phonon spectrum", "method": {"name": "harmonic phonons by finite displacements in r²SCAN", "program": "Our DFT code for the forces and phonopy 4.13 for the interpolation, with our own scripts for the force constants and sums", "known_error": "In our tests of r²SCAN, 11 of 136 crystals with a measured structure had an imaginary mode, and in 7 crystals whose lowest mode was at 20i to 73i cm⁻¹, VASP's lay within 9 cm⁻¹ of it."}, "notes": ["The force constants are from frozen waves at 4 distinct wavevectors, on a superlattice that is at least 13 Å across.", "The LO–TO splitting is from Born charges and ε∞ found by perturbation theory in our DFT code with r²SCAN.", "The zone's boundary is listed only where a wave doubles the cell.", "A negative frequency is an imaginary one.", "Wavevectors q are in the reciprocal axes of the conventional cell.", "The values leave out spin–orbit coupling.", "The remaining notes are on the crystal's structure and ground state.", "The gap in r²SCAN is typically 20 to 30% too narrow, by our tests."], "caution": "Some of these results are doubtful; see the notes after them.", "values": {"has_imaginary_modes": true, "most_imaginary_frequency_cm-1": -37, "most_imaginary_at": "Γ", "highest_frequency_cm-1": 958, "optical_frequencies_at_gamma_cm-1": [-37, -37, -32, -32, 72, 94, 94, 101, 104, 104, 105, 144, 172, 174, 174, 187, 272, 272, 295, 300, 300, 311, 886, 954], "frequencies_at_zone_boundary_cm-1": {"q = (1/2, 0, 1/2)": [-28, 13, 25, 33, 41, 55, 75, 78, 92, 92, 104, 119, 121, 131, 149, 163, 166, 181, 188, 272, 274, 289, 299, 308, 309, 890, 955], "q = (1/2, 1/2, 0)": [-20, 32, 41, 46, 51, 56, 60, 71, 80, 108, 111, 114, 127, 130, 151, 154, 171, 182, 185, 272, 273, 296, 299, 303, 306, 886, 955], "q = (0, 0, 1)": [30, 30, 41, 41, 57, 57, 57, 74, 76, 76, 97, 144, 150, 150, 150, 171, 179, 179, 189, 272, 272, 295, 297, 297, 313, 886, 956]}, "dispersion_cm-1": {"(ζ, 0, 0)": {"ζ = 0": [-37, -37, -32, 0, 0, 0, 72, 92, 94, 101, 104, 104, 105, 117, 144, 172, 174, 187, 191, 272, 272, 295, 300, 311, 315, 886, 954], "ζ = 1/2*": [-26, 30, 37, 38, 40, 55, 68, 85, 88, 88, 105, 118, 126, 134, 149, 165, 166, 186, 188, 273, 273, 288, 300, 306, 313, 886, 955], "ζ = 1": [30, 30, 41, 41, 57, 57, 57, 74, 76, 76, 97, 144, 150, 150, 150, 171, 179, 179, 189, 272, 272, 295, 297, 297, 313, 886, 956]}, "(ζ, ζ, 0)": {"ζ = 0": [-37, -37, -32, 0, 0, 0, 72, 92, 94, 101, 104, 104, 105, 117, 144, 172, 174, 187, 191, 272, 272, 295, 300, 311, 315, 886, 954], "ζ = 1/4*": [-31, -13, 19, 27, 29, 46, 67, 91, 93, 97, 100, 106, 119, 123, 148, 162, 174, 186, 187, 272, 273, 294, 299, 309, 311, 886, 954], "ζ = 1/2": [-20, 32, 41, 46, 51, 56, 60, 71, 80, 108, 111, 114, 127, 130, 151, 154, 171, 182, 185, 272, 273, 296, 299, 303, 306, 886, 955]}, "(0, 0, ζ)": {"ζ = 0": [-37, -37, -32, -32, 0, 0, 0, 72, 94, 94, 104, 104, 105, 126, 144, 172, 174, 174, 194, 272, 272, 295, 300, 300, 311, 911, 954], "ζ = 1/3*": [-50, -50, 4, 4, 31, 45, 45, 72, 91, 91, 103, 115, 115, 128, 146, 171, 173, 173, 194, 272, 272, 295, 300, 300, 311, 903, 957], "ζ = 1/2*": [-44, -44, 18, 18, 42, 57, 57, 73, 87, 87, 102, 127, 127, 132, 147, 171, 174, 174, 193, 272, 272, 295, 299, 299, 312, 896, 958], "ζ = 1": [30, 30, 41, 41, 57, 57, 57, 74, 76, 76, 97, 144, 150, 150, 150, 171, 179, 179, 189, 272, 272, 295, 297, 297, 313, 886, 956]}}, "density_of_states": {"bin_width_cm-1": 50, "percent_of_modes": [14, 19, 18, 16, 0, 15, 7, 0, 0, 0, 0, 0, 0, 0, 0, 0, 0, 4, 0, 4], "percent_imaginary": 3.7}, "mean_frequency_cm-1": null, "zero_point_energy_meV_per_atom": null, "vibrational_entropy_J_per_K_mol_atoms": null, "isochoric_heat_capacity_J_per_K_mol_atoms": null}, "structure": {"cell": {"a": 7.043, "c": 8.599}, "sites": [["K", "4d", 0, 0.5, 0.25], ["Os", "2a", 0, 0, 0], ["O", "4e", 0, 0, 0.2016], ["Cl", "8h", 0.2411, 0.2411, 0]], "relaxed_in": "r²SCAN", "starting_structure": "a measured one from the Crystallography Open Database"}, "ground_state": {"method": "r²SCAN", "program": "our DFT code", "energy_above_hull_meV_per_atom": 14, "magnetic_order": "none"}, "notes_on_the_results": {"notes": ["There are imaginary modes at 3 of the 4 wavevectors that were calculated. The lowest calculated mode is 37i cm⁻¹ at Γ. It has 48% of its kinetic energy on Cl, 37% on K and 16% on O. So the crystal would distort at 0 K, unless zero-point motion prevents it. Heat can make such a structure stable, which harmonic phonons can't show. The interpolation between the waves goes down to 50i cm⁻¹, which may be its own error.", "The optical frequencies at Γ are without the shift of the longitudinal modes, which takes none above the highest.", "The sums over the modes don't count as values, since they need every mode to be real. With every imaginary mode, which is 3.7% of all, taken as a real one of the same size, the sums over the zone give a mean frequency of 202 cm⁻¹, a zero-point energy of 37.6 meV per atom, and at 298 K an entropy of 38.7 and a heat capacity of 22.3 J/(K·mol of atoms). The lowest gap in the spectrum runs from 194 to 272 cm⁻¹.", "The dispersion's lines are in the reciprocal axes of the conventional cell, and run from Γ up to the wave that doubles the primitive cell. A point with * is interpolated, which is least sure for the lowest branches, and can make a real mode imaginary. At ζ = 0 the longitudinal modes have their shift for that direction. A mode with * that lies below the lowest calculated one may be the interpolation's own error. Here the interpolation may well make the lowest modes too soft."]}, "run_times": {"this_property": ["Our DFT code, r²SCAN single point, 9 runs (9 atoms, 128 k-points): 11 to 33 s each on 4 vCPUs (AMD EPYC), summing to 3.7 min.", "Our DFT code, r²SCAN single point, 17 runs (18 atoms, 64 k-points): 11 to 17 s each on 16 vCPUs (AMD EPYC), summing to 3.7 min.", "Our DFT code, r²SCAN DFPT permittivity and Born charges with their ground state (9 atoms, 4×4×4 k-mesh, further k-points of its own for the field's response): 26 s on 4 vCPUs (AMD EPYC).", "phonopy, phonon spectrum and thermal properties from given force constants (9 atoms): 3 s on 4 vCPUs (AMD EPYC).", "phonopy, phonon density of states from given force constants (9 atoms): 2 s on 4 vCPUs (AMD EPYC).", "phonopy, phonon dispersion from given force constants (9 atoms): 2 s on 4 vCPUs (AMD EPYC).", "Together these used 77 vCPU-minutes."]}}